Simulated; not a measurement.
{"formula": "CsCdAuS2", "space_group": "Cmme", "property": "effective masses", "method": {"name": "r²SCAN+rVV10 without spin–orbit coupling or phonons, as the bare bands' conductivity masses, averaged over each edge's carriers at 300 K", "program": "The DFT code and BoltzTraP2 26.3.1", "known_error": "In our tests against HSE06 with spin–orbit coupling, r²SCAN's mean masses were 8% off for the electrons of 12 semiconductors and 13% off for the holes of nine, which were mostly too light."}, "notes": ["A carrier's mass is the harmonic mean over directions.", "The distance to the next band is the least at one k-point, among the states within 0.1 eV of the edge.", "Spin–orbit coupling on its heavy atoms can change the masses markedly.", "Coordinates of k are in the reciprocal axes of the conventional cell.", "The remaining notes are on the crystal's structure and ground state.", "The gap in r²SCAN+rVV10 is typically 20 to 30% too narrow, by our tests.", "With spin–orbit coupling a gap in r²SCAN+rVV10 is usually too narrow, so it needn't be nearer the real one than the gap without."], "structure": {"cell": {"a": 6.532, "b": 13.949, "c": 6.056}, "sites": [["Cs", "4g", 0, 0.25, 0.2713], ["Cd", "4a", 0.25, 0, 0], ["Au", "4d", 0, 0, 0.5], ["S", "8m", 0, 0.1103, 0.7869]], "relaxed_in": "r²SCAN+rVV10", "starting_structure": "a measured one from the Crystallography Open Database"}, "values": {"electron_mass_mₑ": 0.41, "electron_masses_by_direction_mₑ": {"along b": 0.32, "along a": 0.47, "along c": 0.5}, "electron_density_of_states_mass_mₑ": 0.73, "effective_density_of_conduction_states_at_300_K_per_cm3": 1.6e+19, "conduction_bottom_at": "near k = (0, 0, 0.11)", "distance_to_the_next_conduction_band_eV": 0.06, "hole_mass_mₑ": 0.87, "hole_masses_by_direction_mₑ": {"along a": 0.75, "along b": 0.81, "along c": 1.2}, "hole_density_of_states_mass_mₑ": 1.1, "effective_density_of_valence_states_at_300_K_per_cm3": 2.9e+19, "valence_top_at": "zone-boundary point k = (0, 0, 0.5)", "distance_to_the_next_valence_band_eV": 0.15}, "ground_state": {"method": "r²SCAN+rVV10", "program": "dft", "energy_above_hull_meV_per_atom": 0, "magnetic_order": "none"}, "run_times": {"this_property": ["r²SCAN+rVV10 single point with band energies (10 atoms, 36 k-points, bands at 42 k-points): 14 s on 4 vCPUs (AMD EPYC).", "r²SCAN+rVV10 single point with band energies, 5 runs (10 atoms, 36 k-points): from 9 s (bands at 246 k-points) to 11 s (bands at 320 k-points) on 16 vCPUs (AMD EPYC), summing to 52 s.", "BoltzTraP2, band interpolation and Boltzmann transport (10 atoms, 5 bands, 717 irreducible k-points): 24 s on 4 vCPUs (AMD EPYC).", "Together these used 16 vCPU-minutes."]}}